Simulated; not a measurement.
{"formula": "Bi2S3", "space_group": "Pnma", "property": "relaxed structure and ground state", "method": {"name": "PBEsol", "program": "dft", "in_general": "The crystal is relaxed with density functional theory in a plane-wave PAW code, using PBEsol, a GGA functional, with spin. DFT starts from a learned potential's guess (PET-MAD or PET-OMat) where that lies near the starting structure, and from the starting structure too where the guess goes far. A few collinear magnetic orders are tried wherever a moment survives, and the relaxation keeps the starting symmetry unless such an order lowers it. All this is at 0 K, for perfectly ordered crystals, without zero-point energy, spin–orbit coupling, a Hubbard U or long-range dispersion forces.", "caveats": ["Spin–orbit coupling, which is left out, may narrow or close this gap. In our tests on 266 insulators with bismuth, pooled over methods from PBE and r²SCAN to hybrids and G₀W₀, it took 0.45 eV off the gap in the median, and up to 1.7."]}, "values": {"volume_Å3_per_atom": 24.26, "density_g_per_cm3": 7.04, "formation_energy_eV_per_atom": -0.398, "band_gap_eV": 1.21, "least_direct_gap_eV": 1.26, "magnetic_order": "none"}, "structure": {"cell": {"a": 11.179, "b": 3.965, "c": 10.945}, "sites": [["Bi", "4c", 0.0085, 0.25, 0.1754], ["Bi", "4c", 0.3347, 0.25, 0.9695], ["S", "4c", 0.0493, 0.25, 0.6295], ["S", "4c", 0.2174, 0.25, 0.3059], ["S", "4c", 0.377, 0.25, 0.5566]], "relaxed_in": "PBEsol", "starting_structure": "a measured one from the Crystallography Open Database", "before_relaxation": {"space_group": "Pnma", "cell": {"a": 11.354, "b": 3.991, "c": 11.188}, "sites": [["Bi", "4c", 0.0167, 0.25, 0.1744], ["Bi", "4c", 0.3408, 0.25, 0.9659], ["S", "4c", 0.0492, 0.25, 0.6287], ["S", "4c", 0.2171, 0.25, 0.308], ["S", "4c", 0.3752, 0.25, 0.5575]]}}, "measured": ["Measured at an unlisted temperature: a = 11.354 Å, b = 3.991 Å and c = 11.188 Å (Kyono and Kimata, American Mineralogist 89, 932, 2004; COD 9003474). The relaxed volume is 4.3% smaller. In the measured cell, the relaxed fractional coordinates put every atom within 0.10 Å of its measured place."], "notes_on_the_results": {"notes": ["Relaxed Bi₂S₃: space group Pnma, 20 atoms in the primitive cell, 24.26 Å³ per atom, 7.04 g/cm³", "Neighbours: Bi1 has 7 S at 2.69 to 3.26 Å. Bi2 has 7 S at 2.63 to 3.23 Å. S1 has 5 Bi (1 at 2.63, 2 at 2.95 and 2 at 2.98 Å). S2 has 4 Bi (2 at 2.73, 1 at 2.74 and 1 at 3.26 Å). S3 has 5 Bi (2 at 2.69, 1 at 2.93 and 2 at 3.23 Å). The shortest Bi–Bi distance is 3.97 Å.", "The strongest bonds, judged by their lengths, form layers, and the shortest contact between those is Bi–S at 3.23 Å.", "Formation energy: −0.398 eV per atom, from rhombohedral Bi (space group R-3m) and orthorhombic S₈ (space group Fddd).", "Magnetism: no moments survive from a start with parallel spins.", "Band gap (PBEsol): 1.21 eV, indirect, from a point near k = (0.29, 0, 0.04) to Γ. At their nearest, the two edges' k-points lie 0.16 Å⁻¹ apart. The least direct gap is 1.26 eV, at a point near k = (0, 0, 0.17). Spin–orbit coupling, which is left out, may narrow or close this gap. In our tests on 266 insulators with bismuth, pooled over methods from PBE and r²SCAN to hybrids and G₀W₀, it took 0.45 eV off the gap in the median, and up to 1.7. Here k is in the reciprocal axes of the conventional cell."]}, "run_times": {"this_calculation": ["PBEsol single point (20 atoms, 20 k-points, spin-polarised): 31 s on 4 vCPUs (Intel Xeon).", "PBEsol relaxation (20 atoms, 20 k-points, 11 steps): 3.2 min on 4 vCPUs (Intel Xeon).", "PBEsol relaxation (20 atoms, 90 k-points, 4 steps): 27 s on 16 vCPUs (Intel Xeon).", "PBEsol single point with band energies, 2 runs (20 atoms, 20 k-points): 23 s (bands at 39 k-points) and 34 s (bands at 59 k-points) on 16 vCPUs (Intel Xeon).", "PBEsol single point with band energies, 3 runs (20 atoms, 20 k-points): from 14 s (bands at 10 k-points) to 20 s (bands at 22 k-points) on 4 vCPUs (Intel Xeon), summing to 49 s.", "Together these used 41 vCPU-minutes."]}}